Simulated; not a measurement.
{"subject": "Diffusion of one Ag adatom at an A step (with a square microfacet) of Pd(111)", "series": ["Adatoms at an A step (with a square microfacet) of Pd(111), in which the adatom changes", "Ag adatoms at an A step (with a square microfacet) of metals' close-packed faces, in which the substrate's metal changes"], "substrate": "The cell has Pd₈₀ and one adatom, in 10.96 × 11.30 Å at 90°, and is 24.4 Å high. It was cut from the fcc crystal (a = 3.875 Å in PBEsol), with close-packed rows along x, and its lowest 40 atoms are held. The slab is the vicinal (3 2 2) face, whose straight steps have no kinks and lie only four or five rows apart. The clean slab was relaxed in each semilocal method, also from one random shake, which found nothing lower by over 0.02 eV. No other reconstruction was tried, whatever the real face does.", "method": {"PBEsol": "Plane-wave PAW in the DFT code, with a cutoff of 420 eV (the middle of a smooth one), 3 × 3 k-points centred on Γ, Gaussian smearing of 0.15 eV extrapolated to zero, and a dipole correction. Sites and saddles were run without spin, unless a test of each found a lower magnetic state. Each site and saddle is converged to 0.03 eV/Å on DFT's own forces, and each saddle's DFT curvature along its path is negative or nearly zero, unless a doubt says otherwise. Forces had an SCF tolerance of 1e-6 eV an atom, which is looser than the default. Each energy had the default, and the program's search for lower electronic states. In a magnetic slab that search keeps the order of the slab's moments.", "r²SCAN+rVV10": "Converged in the same way at its own lattice constant (+0.4%), with a cutoff of 450 eV. Its points began at PBEsol's, and it had no search of its own for other sites or paths.", "RPBE": "Converged in the same way at its own lattice constant (+2.7%), with a cutoff of 420 eV. Its points began at PBEsol's, and it had no search of its own for other sites or paths.", "search": "The learned potential PET-MAD-S v1.6.0, corrected to this case's 24 PBEsol points, proposed the structures. From 19 unlike places it found 6 sites and traced 4 paths between sites, and 3 exchanges with one surface atom, of which DFT followed the lowest if it came within about 0.6 eV of the hops. Every energy here is DFT's, but which sites a saddle joins, and the stability of each point in other directions, rest on that corrected potential.", "left_out": "The energies have no zero-point or thermal part, and no spin–orbit coupling. The cell is neutral, and the surface has no defects but those named."}, "known_errors": ["Against 5 measured barriers along steps, r²SCAN+rVV10's median error is 35% (0.27 eV), and against 10 measured Ehrlich–Schwoebel barriers it is 0.15 eV (120% of their mean size), with 0.68 eV the worst. PBEsol's are 39% and 136%, and RPBE's 30% and 98%. Always guessing the median measured value would err by 18% and 0.05 eV (44%), so both miss our marks. It was noticed afterwards that one measured descent probably counts from a trap at the step's brink. Counted so, r²SCAN+rVV10's median error falls to 0.10 eV (85%), which still misses. Real steps have kinks, at which descent can be easier. On flat faces, mostly of metals, r²SCAN+rVV10's barriers have a median error of 26% against 87 measurements, which misses our mark of 20%.", "Against 26 measured adsorption energies of metal atoms, nearly all on metals, r²SCAN+rVV10's median error is 26% (0.53 eV; always guessing the measured median gives 15%), and it binds too strongly in 21. That misses our mark of 10%.", "A harder search from other starts, begun on another potential, was made for 7 random cases of this sort (1 slower one had not ended, and may do worse). It changed none of 27 barriers by over 0.03 eV, and 1 more had a value in only one of the searches. Rearranged structures are only met by chance, and it met one over 0.1 eV below the usual search's lowest in none of those cases.", "In 4 random cases at steps, one more layer with a finer k-mesh and more vacuum changed barriers by a mean of 0.02 eV (4% of their mean size) and at most 0.05 eV, and adsorption energies by a mean of 0.01 eV (1% or less of their mean size) and at most 0.01 eV. It changed one case's Ehrlich–Schwoebel barriers by more, from +0.09 to -0.06 eV by a hop, and from -0.07 to -0.16 by exchange. Wider terraces weren't tried. "], "meanings": "An adsorption energy is from the clean slab and the free atom, and is negative where the atom binds. The terrace's hop runs along the step, between the first and second rows behind the edge's own. A barrier for descending counts from the lowest site at the brink, or from the terrace's if the brink has none. An Ehrlich–Schwoebel barrier is the descent's saddle less that of the terrace's hop. In an exchange the adatom takes the place of an atom of the edge, and pushes it out to the step's foot. Exchange on the terrace and along the foot isn't covered, though on some (100) faces it is the terrace's easier move.", "doubts": ["Some of these results are doubtful; see the notes after them."], "energies_eV": {"barrier for hopping on the terrace": {"PBEsol": 0.09, "r²SCAN+rVV10": 0.091, "RPBE": 0.071}, "barrier for hopping along the step's foot": {"PBEsol": 0.331, "r²SCAN+rVV10": 0.295, "RPBE": 0.243}, "barrier for descending by a hop": {"PBEsol": 0.445, "r²SCAN+rVV10": 0.482, "RPBE": 0.326}, "Ehrlich–Schwoebel barrier, by a hop": {"PBEsol": 0.362, "r²SCAN+rVV10": 0.439, "RPBE": 0.268}, "barrier for descending by exchange": {"PBEsol": 0.686, "r²SCAN+rVV10": 0.627, "RPBE": 0.607}, "Ehrlich–Schwoebel barrier, by exchange": {"PBEsol": 0.603, "r²SCAN+rVV10": 0.584, "RPBE": 0.549}, "energy at the step's foot, from the terrace": {"PBEsol": -0.672, "r²SCAN+rVV10": -0.675, "RPBE": -0.471}, "adsorption energy at the step's foot": {"PBEsol": -3.361, "r²SCAN+rVV10": -3.452, "RPBE": -2.344}}, "agreement_between_methods": ["The barrier for hopping along the step's foot spans 0.088 eV among these 3 methods, or 30% of their mean size.", "The adsorption energy at the step's foot spans 1.108 eV among these 3 methods, or 36% of their mean size.", "Of descent by a hop and descent by exchange, descent by a hop is lower in PBEsol, r²SCAN+rVV10 and RPBE.", "They agree on the sign of each energy that more than one of them gives."], "rates_per_second": {"about": "At 25, 100, 250 and 400 °C, for crossing one copy of that saddle from the site that its barrier counts from, by transition-state theory with no tunnelling or recrossing. Every method takes PBEsol's prefactors, which treat the adatom alone, on a held slab, as a quantum harmonic oscillator. The prefactors haven't been checked against measurements, and an error of 0.1 eV in a barrier changes a rate 49-fold at 25 °C and 5.6-fold at 400 °C.", "hopping on the terrace": {"prefactor": "1.4e12, 1.4e12, 1.4e12, 1.4e12 (from vibrations of 1.8, 1.9 and 4.2 THz at the site, and 2.5 and 4.3 THz across the saddle)", "note": "The barrier is under 3 kT from 25 °C in RPBE, and from 100 °C in PBEsol and r²SCAN+rVV10. The motion is then no longer by separate hops, and the rate is only a scale.", "PBEsol": "4.3e10, 8.7e10, 1.9e11, 3.0e11", "r²SCAN+rVV10": "4.1e10, 8.4e10, 1.9e11, 3.0e11", "RPBE": "9.0e10, 1.6e11, 3.0e11, 4.2e11", "fastest_over_slowest": "2.2, 1.9, 1.6, 1.4"}, "hopping along the step's foot": {"prefactor": "2.9e12, 2.9e12, 2.9e12, 2.9e12 (from vibrations of 2.4, 3.1 and 3.8 THz at the site, and 2.3 and 4.2 THz across the saddle)", "PBEsol": "7.3e6, 9.7e7, 1.9e9, 9.5e9", "r²SCAN+rVV10": "3.0e7, 3.0e8, 4.1e9, 1.8e10", "RPBE": "2.2e8, 1.5e9, 1.3e10, 4.3e10", "fastest_over_slowest": "31, 15, 7, 4.6"}, "descending by a hop": {"prefactor": "1.5e12, 1.5e12, 1.5e12, 1.5e12 (from vibrations of 1.8, 2.0 and 4.2 THz at the site, and 2.4 and 4.1 THz across the saddle)", "PBEsol": "4.6e4, 1.5e6, 7.9e7, 7.1e8", "r²SCAN+rVV10": "1.1e4, 4.7e5, 3.5e7, 3.7e8", "RPBE": "4.7e6, 6.0e7, 1.1e9, 5.5e9", "fastest_over_slowest": "4.3e2, 1.3e2, 32, 15"}, "descending by exchange": {"prefactor": "1.4e12, 1.4e12, 1.4e12, 1.4e12 (assumed to be that for hopping on the terrace, so these rates may be tenfold off or more)", "PBEsol": "3.6e0, 7.8e2, 3.5e5, 1.0e7", "r²SCAN+rVV10": "3.6e1, 4.9e3, 1.3e6, 2.9e7", "RPBE": "7.9e1, 9.1e3, 2.0e6, 4.1e7", "fastest_over_slowest": "22, 12, 5.8, 3.9"}}, "sites_and_saddles_in_PBEsol": {"terrace site": {"nearest_neighbours_A": "2 Pd at 2.66, 1 Pd at 2.67", "distance_beyond_the_edge's_row_A": -3.88, "height_over_the_edge's_row_A": 2.2, "most_displaced_atom_of_the_slab": "Pd, by 0.05 Å", "adatom's_Bader_charge_e": 0.18, "adatom's_Hirshfeld_moment_muB": 0.0, "change_in_the_work_function_eV": -0.39, "atoms_around_the_adatom_A": "Ag 0.00 0.00 0.00; Pd 1.41 0.36 -2.23; Pd -1.41 0.36 -2.23; Pd 0.00 -1.99 -1.77; Pd 0.00 2.64 -2.64; Pd 2.74 -1.94 -1.76; Pd -2.74 -1.94 -1.76"}, "saddle on the terrace": {"energy_over_the_terrace_site_eV": 0.09, "nearest_neighbours_A": "2 Pd at 2.60, 1 Pd at 3.08", "distance_beyond_the_edge's_row_A": -3.44, "height_over_the_edge's_row_A": 2.21, "most_displaced_atom_of_the_slab": "Pd, by 0.10 Å", "adatom's_Bader_charge_e": 0.18, "adatom's_Hirshfeld_moment_muB": 0.0, "change_in_the_work_function_eV": -0.39, "adatom's_rough_share_of_the_motion_along_the_path": 0.97, "atoms_around_the_adatom_A": "Ag 0.00 0.00 0.00; Pd 0.75 -1.60 -1.91; Pd -0.69 0.81 -2.38; Pd -2.00 -1.49 -1.81; Pd 2.07 0.76 -2.25; Pd -0.65 -3.83 -1.48; Pd 0.71 3.07 -2.75; Pd -3.41 0.79 -2.30"}, "site at the brink": {"energy_over_the_terrace_site_eV": 0.007, "nearest_neighbours_A": "1 Pd at 2.65, 1 Pd at 2.66, 1 Pd at 2.68", "distance_beyond_the_edge's_row_A": -1.53, "height_over_the_edge's_row_A": 2.16, "most_displaced_atom_of_the_slab": "Pd, by 0.05 Å", "adatom's_Bader_charge_e": 0.16, "adatom's_Hirshfeld_moment_muB": 0.0, "change_in_the_work_function_eV": -0.38, "atoms_around_the_adatom_A": "Ag 0.00 0.00 0.00; Pd 1.41 0.38 -2.22; Pd -1.41 0.38 -2.22; Pd 0.00 -1.98 -1.81; Pd 0.00 2.65 -2.62; Pd 2.74 -1.92 -1.80; Pd -2.74 -1.92 -1.80"}, "saddle of the descent by a hop": {"energy_over_the_terrace_site_eV": 0.453, "nearest_neighbours_A": "2 Pd at 2.60", "distance_beyond_the_edge's_row_A": 1.04, "height_over_the_edge's_row_A": 1.91, "most_displaced_atom_of_the_slab": "Pd, by 0.05 Å", "adatom's_Bader_charge_e": 0.14, "adatom's_Hirshfeld_moment_muB": 0.0, "change_in_the_work_function_eV": -0.37, "adatom's_rough_share_of_the_motion_along_the_path": 0.99, "atoms_around_the_adatom_A": "Ag 0.00 0.00 0.00; Pd -1.42 0.64 -2.09; Pd 1.42 0.64 -2.08; Pd 0.00 2.92 -2.43; Pd -1.37 -1.48 -3.73; Pd 1.37 -1.48 -3.73"}, "saddle of the descent by exchange": {"energy_over_the_terrace_site_eV": 0.693, "nearest_neighbours_A": "1 Pd at 2.58, 1 Pd at 2.60, 1 Pd at 2.77, 1 Pd at 2.83", "distance_beyond_the_edge's_row_A": -0.58, "height_over_the_edge's_row_A": 1.5, "most_displaced_atom_of_the_slab": "Pd, by 1.40 Å, with its neighbours 1 Pd at 2.47, 1 Pd at 2.53, 1 Ag at 2.58, 1 Pd at 2.77, 1 Pd at 2.82 Å", "adatom's_Bader_charge_e": 0.1, "adatom's_Hirshfeld_moment_muB": 0.0, "change_in_the_work_function_eV": -0.2, "adatom's_rough_share_of_the_motion_along_the_path": 0.33, "atoms_around_the_adatom_A": "Ag 0.00 0.00 0.00; Pd 1.07 -2.03 -1.18; Pd -1.09 1.50 -1.82; Pd 1.68 1.38 -1.71; Pd -2.38 -0.82 -1.30; Pd 3.26 -0.79 -1.29; Pd -1.00 -0.67 -3.54; Pd 1.67 -0.68 -3.53"}, "site at the step's foot": {"energy_over_the_terrace_site_eV": -0.672, "nearest_neighbours_A": "2 Pd at 2.70, 1 Pd at 2.76, 2 Pd at 2.77", "distance_beyond_the_edge's_row_A": 2.41, "height_over_the_edge's_row_A": 0.1, "most_displaced_atom_of_the_slab": "Pd, by 0.07 Å", "adatom's_Bader_charge_e": 0.15, "adatom's_Hirshfeld_moment_muB": 0.0, "change_in_the_work_function_eV": -0.14, "atoms_around_the_adatom_A": "Ag 0.00 0.00 0.00; Pd 1.41 0.23 -2.29; Pd -1.42 0.23 -2.29; Pd 0.00 -2.09 -1.80; Pd -1.38 2.33 -0.55; Pd 1.38 2.33 -0.55; Pd 0.00 2.56 -2.83; Pd -2.74 -2.09 -1.82; Pd 2.74 -2.09 -1.82"}, "saddle along the step's foot": {"energy_over_the_terrace_site_eV": -0.341, "nearest_neighbours_A": "1 Pd at 2.58, 1 Pd at 2.81, 2 Pd at 2.82", "distance_beyond_the_edge's_row_A": 2.89, "height_over_the_edge's_row_A": 0.08, "most_displaced_atom_of_the_slab": "Pd, by 0.17 Å", "adatom's_Bader_charge_e": 0.17, "adatom's_Hirshfeld_moment_muB": 0.0, "change_in_the_work_function_eV": -0.19, "adatom's_rough_share_of_the_motion_along_the_path": 0.95, "atoms_around_the_adatom_A": "Ag 0.00 0.00 0.00; Pd 0.00 0.73 -2.48; Pd 0.00 2.74 -0.63; Pd -1.37 -1.61 -1.86; Pd 1.37 -1.61 -1.86; Pd -2.74 0.69 -2.29; Pd 2.74 0.69 -2.29; Pd 2.73 2.78 -0.63; Pd -2.73 2.78 -0.63; Pd 0.00 -3.92 -1.45"}}, "clean_surface": {"work_function_eV": {"PBEsol": 5.22, "r²SCAN+rVV10": 5.1, "RPBE": 4.89}, "largest_Hirshfeld_moment_of_an_atom_muB": {"PBEsol": 0.0, "r²SCAN+rVV10": 0.48, "RPBE": 0.37}}, "free_atom": {"moment_muB": {"PBEsol": 1.0, "r²SCAN+rVV10": 1.0, "RPBE": 1.0}}, "notes_on_the_results": {"doubts": ["The clean slab is magnetic in r²SCAN+rVV10 (up to 0.48 μB on an atom) and RPBE (up to 0.37 μB on an atom), but not in PBEsol. That magnetism may be an error of the functional, which its values then carry."]}, "run_times": ["r²SCAN+rVV10 relaxation of a bulk metal in the DFT code (1 atoms): 9 s on 8 vCPUs (AMD EPYC).", "r²SCAN+rVV10 relaxation of a clean slab (80 atoms): 2,208 s on 16 vCPUs (AMD EPYC).", "PBEsol relaxation of a bulk metal in the DFT code (1 atoms): 7 s on 8 vCPUs (AMD EPYC).", "PBEsol relaxation of a clean slab, 2 runs (80 atoms): 190 to 697 s each on 16 vCPUs (Intel Xeon).", "search for sites and paths on the learned potential PET-MAD-S v1.6.0 (81 atoms): 226 s on 8 vCPUs (Intel Xeon).", "PBEsol single points that steer the search in the DFT code, 3 runs (81 atoms): 16 to 18 s each on one H100.", "search for sites and paths on the learned potential PET-MAD-S v1.6.0, corrected to the DFT points so far, 2 runs (81 atoms): 264 to 280 s each on 8 vCPUs (Intel Xeon).", "PBEsol points that settle a minimum, and its search for lower states, in the DFT code, 3 runs (81 atoms): 36 to 37 s each on one H100.", "PBEsol points that settle a saddle, and its search for lower states, in the DFT code, 4 runs (81 atoms): 36 to 41 s each on one H100.", "PBEsol single point of a clean slab, with the search for lower states, in the DFT code (80 atoms): 1,566 s on 16 vCPUs (Intel Xeon).", "PBEsol states of a free atom in the DFT code (1 atoms): 9 s on 8 vCPUs (AMD EPYC).", "PBEsol single points for the adatom's vibrations in the DFT code, 6 runs (81 atoms): 20 to 30 s each on one H100.", "r²SCAN+rVV10 single point of a clean slab, with the search for lower states, in the DFT code (80 atoms): 817 s on 16 vCPUs (Intel Xeon 6975P-C).", "r²SCAN+rVV10 states of a free atom in the DFT code (1 atoms): 28 s on 8 vCPUs (AMD EPYC).", "r²SCAN+rVV10 points that settle a minimum, and its search for lower states, in the DFT code, 3 runs (81 atoms): 36 to 39 s each on one H100.", "r²SCAN+rVV10 points that settle a saddle, and its search for lower states, in the DFT code, 4 runs (81 atoms): 41 to 45 s each on one H100.", "RPBE relaxation of a bulk metal in the DFT code (1 atoms): 12 s on 8 vCPUs (AMD EPYC).", "RPBE relaxation of a clean slab, 2 runs (80 atoms): 157 to 721 s each on 16 vCPUs (AMD EPYC 9755).", "RPBE single point of a clean slab, with the search for lower states, in the DFT code (80 atoms): 716 s on 16 vCPUs (AMD EPYC 9755).", "RPBE states of a free atom in the DFT code (1 atoms): 10 s on 8 vCPUs (AMD EPYC).", "RPBE points that settle a minimum, and its search for lower states, in the DFT code, 3 runs (81 atoms): 34 to 45 s each on one H100.", "RPBE points that settle a saddle, and its search for lower states, in the DFT code, 4 runs (81 atoms): 38 to 47 s each on one H100."]}